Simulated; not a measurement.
{"series": "dissociative adsorption, as the crystal changes (reaction: NH₃(g) → NH₂* + H*; face: (10-10); cover of the other sites: none; site: two bonded surface atoms)", "what_changes": "the crystal", "about": "These values are gathered from the members' own records, and the series may have further members that aren't given here. A pair of members is compared in the methods that have both. The methods disagree on it if two put it in opposite orders, each by more than any stated margin, and it's otherwise too close to tell if one is within that margin. Signs are counted likewise. A percentage is null where the mean size is within the margin. Agreement between methods doesn't show that they're right.", "quantities": [{"quantity": "the barrier from the lowest earlier minimum on the surface to the saddle, in eV", "methods_and_checks": ["Plane-wave PAW DFT on slabs in the DFT code, with no zero-point terms. A learned potential proposed the structures, r²SCAN+rVV10 converged them, and any other method is a single point on those. This sort of step missed our check against measurements. Against 3 measured activation energies of hydrides' and HCl's sticking on Si(001) and Ge(001), with zero-point terms added and the lowest of our mechanisms for each, r²SCAN+rVV10 was off by 0.33 eV on average (98% of their mean size), and too low in each. On the same structures the error was 0.26 eV (77%) in HSE06-D3(BJ), 0.21 eV (62%) in rev-vdW-DF2, 0.19 eV (57%) in RPBE. An apparent activation energy of sticking is only a rough measure of the saddle's energy from the gas. RPBE has no dispersion term, so can put a state that dispersion binds, as it does a large adsorbed molecule, far too high. The methods' agreement is therefore also counted without it."], "members": [{"member": "AlN, at two bonded surface atoms (bare Al and bare N)", "note": "In its lowest product a fragment is also bonded to a further atom of the surface, and other members may have missed such a form.", "r²SCAN+rVV10": 0.77, "HSE06-D3(BJ)": 0.78, "rev-vdW-DF2": 0.76, "RPBE": 0.73, "ωB97M-V": 0.87}, {"member": "Al₀.₂₅Ga₀.₇₅N, at two bonded surface atoms (bare Ga and bare N)", "note": "Its own record lists a doubt. In its lowest product a fragment is also bonded to a further atom of the surface, and other members may have missed such a form.", "r²SCAN+rVV10": 1.18, "HSE06-D3(BJ)": 1.17, "rev-vdW-DF2": 1.17, "RPBE": 1.15, "ωB97M-V": 1.24}, {"member": "Al₀.₅Ga₀.₅N, at two bonded surface atoms (bare Ga and bare N)", "note": "Its own record lists a doubt. In its lowest product a fragment is also bonded to a further atom of the surface, and other members may have missed such a form.", "r²SCAN+rVV10": 1.16, "HSE06-D3(BJ)": 1.16, "rev-vdW-DF2": 1.15, "RPBE": 1.13, "ωB97M-V": 1.22}, {"member": "GaN, at two bonded surface atoms (bare Ga and bare N)", "note": "Its own record lists a doubt. In its lowest product a fragment is also bonded to a further atom of the surface, and other members may have missed such a form.", "r²SCAN+rVV10": 0.85, "HSE06-D3(BJ)": 0.84, "rev-vdW-DF2": 0.83, "RPBE": 0.81, "ωB97M-V": 0.93}, {"member": "InN, at two bonded surface atoms (bare In and bare N)", "r²SCAN+rVV10": 0.77, "HSE06-D3(BJ)": 0.75, "rev-vdW-DF2": 0.76, "RPBE": 0.73}, {"member": "In₀.₂₅Ga₀.₇₅N, at two bonded surface atoms (bare Ga and bare N)", "r²SCAN+rVV10": 0.86, "HSE06-D3(BJ)": 0.84, "rev-vdW-DF2": 0.84, "RPBE": 0.79, "ωB97M-V": 0.93}], "agreement": {"margin": 0.03, "all methods but RPBE": {"on_each_member's_sign": {"agree": 6, "disagree": 0}, "on_each_pair's_order": {"agree": 12, "disagree": 0, "too_close_to_tell": 3}}, "all methods": {"on_each_member's_sign": {"agree": 6, "disagree": 0}, "on_each_pair's_order": {"agree": 12, "disagree": 0, "too_close_to_tell": 3}}, "HSE06-D3(BJ) against r²SCAN+rVV10": {"on_each_member's_sign": {"agree": 6, "disagree": 0}, "on_each_pair's_order": {"agree": 12, "disagree": 0, "too_close_to_tell": 3}, "mean_difference": -0.00833, "mean_absolute_difference_as_percent_of_the_mean_size": 1.3, "mean_absolute_difference_in_changes_between_members_as_percent_of_their_mean_size": 6.5}, "rev-vdW-DF2 against r²SCAN+rVV10": {"on_each_member's_sign": {"agree": 6, "disagree": 0}, "on_each_pair's_order": {"agree": 12, "disagree": 0, "too_close_to_tell": 3}, "mean_difference": -0.0133, "mean_absolute_difference_as_percent_of_the_mean_size": 1.4, "mean_absolute_difference_in_changes_between_members_as_percent_of_their_mean_size": 2.5}, "ωB97M-V against r²SCAN+rVV10": {"on_each_member's_sign": {"agree": 5, "disagree": 0}, "on_each_pair's_order": {"agree": 8, "disagree": 0, "too_close_to_tell": 2}, "mean_difference": 0.074, "mean_absolute_difference_as_percent_of_the_mean_size": 7.7, "mean_absolute_difference_in_changes_between_members_as_percent_of_their_mean_size": 8.8}, "RPBE against r²SCAN+rVV10": {"on_each_member's_sign": {"agree": 6, "disagree": 0}, "on_each_pair's_order": {"agree": 12, "disagree": 0, "too_close_to_tell": 3}, "mean_difference": -0.0417, "mean_absolute_difference_as_percent_of_the_mean_size": 4.5, "mean_absolute_difference_in_changes_between_members_as_percent_of_their_mean_size": 7.1}}}, {"quantity": "the largest rise on the whole way from the reactants to the products, any desorption included, in eV", "methods_and_checks": ["Plane-wave PAW DFT on slabs in the DFT code, with no zero-point terms. A learned potential proposed the structures, r²SCAN+rVV10 converged them, and any other method is a single point on those. This sort of step missed our check against measurements. Against 3 measured activation energies of hydrides' and HCl's sticking on Si(001) and Ge(001), with zero-point terms added and the lowest of our mechanisms for each, r²SCAN+rVV10 was off by 0.33 eV on average (98% of their mean size), and too low in each. On the same structures the error was 0.26 eV (77%) in HSE06-D3(BJ), 0.21 eV (62%) in rev-vdW-DF2, 0.19 eV (57%) in RPBE. An apparent activation energy of sticking is only a rough measure of the saddle's energy from the gas. RPBE has no dispersion term, so can put a state that dispersion binds, as it does a large adsorbed molecule, far too high. The methods' agreement is therefore also counted without it."], "members": [{"member": "AlN, at two bonded surface atoms (bare Al and bare N)", "note": "In its lowest product a fragment is also bonded to a further atom of the surface, and other members may have missed such a form.", "r²SCAN+rVV10": 0.77, "HSE06-D3(BJ)": 0.78, "rev-vdW-DF2": 0.76, "RPBE": 0.73, "ωB97M-V": 0.87}, {"member": "Al₀.₂₅Ga₀.₇₅N, at two bonded surface atoms (bare Ga and bare N)", "note": "Its own record lists a doubt. In its lowest product a fragment is also bonded to a further atom of the surface, and other members may have missed such a form.", "r²SCAN+rVV10": 1.18, "HSE06-D3(BJ)": 1.17, "rev-vdW-DF2": 1.17, "RPBE": 1.15, "ωB97M-V": 1.24}, {"member": "Al₀.₅Ga₀.₅N, at two bonded surface atoms (bare Ga and bare N)", "note": "Its own record lists a doubt. In its lowest product a fragment is also bonded to a further atom of the surface, and other members may have missed such a form.", "r²SCAN+rVV10": 1.16, "HSE06-D3(BJ)": 1.16, "rev-vdW-DF2": 1.15, "RPBE": 1.13, "ωB97M-V": 1.22}, {"member": "GaN, at two bonded surface atoms (bare Ga and bare N)", "note": "Its own record lists a doubt. In its lowest product a fragment is also bonded to a further atom of the surface, and other members may have missed such a form.", "r²SCAN+rVV10": 0.85, "HSE06-D3(BJ)": 0.84, "rev-vdW-DF2": 0.83, "RPBE": 0.81, "ωB97M-V": 0.93}, {"member": "InN, at two bonded surface atoms (bare In and bare N)", "r²SCAN+rVV10": 0.77, "HSE06-D3(BJ)": 0.75, "rev-vdW-DF2": 0.76, "RPBE": 0.73}, {"member": "In₀.₂₅Ga₀.₇₅N, at two bonded surface atoms (bare Ga and bare N)", "r²SCAN+rVV10": 0.86, "HSE06-D3(BJ)": 0.84, "rev-vdW-DF2": 0.84, "RPBE": 0.79, "ωB97M-V": 0.93}], "agreement": {"margin": 0.03, "all methods but RPBE": {"on_each_member's_sign": {"agree": 6, "disagree": 0}, "on_each_pair's_order": {"agree": 12, "disagree": 0, "too_close_to_tell": 3}}, "all methods": {"on_each_member's_sign": {"agree": 6, "disagree": 0}, "on_each_pair's_order": {"agree": 12, "disagree": 0, "too_close_to_tell": 3}}, "HSE06-D3(BJ) against r²SCAN+rVV10": {"on_each_member's_sign": {"agree": 6, "disagree": 0}, "on_each_pair's_order": {"agree": 12, "disagree": 0, "too_close_to_tell": 3}, "mean_difference": -0.00833, "mean_absolute_difference_as_percent_of_the_mean_size": 1.3, "mean_absolute_difference_in_changes_between_members_as_percent_of_their_mean_size": 6.5}, "rev-vdW-DF2 against r²SCAN+rVV10": {"on_each_member's_sign": {"agree": 6, "disagree": 0}, "on_each_pair's_order": {"agree": 12, "disagree": 0, "too_close_to_tell": 3}, "mean_difference": -0.0133, "mean_absolute_difference_as_percent_of_the_mean_size": 1.4, "mean_absolute_difference_in_changes_between_members_as_percent_of_their_mean_size": 2.5}, "ωB97M-V against r²SCAN+rVV10": {"on_each_member's_sign": {"agree": 5, "disagree": 0}, "on_each_pair's_order": {"agree": 8, "disagree": 0, "too_close_to_tell": 2}, "mean_difference": 0.074, "mean_absolute_difference_as_percent_of_the_mean_size": 7.7, "mean_absolute_difference_in_changes_between_members_as_percent_of_their_mean_size": 8.8}, "RPBE against r²SCAN+rVV10": {"on_each_member's_sign": {"agree": 6, "disagree": 0}, "on_each_pair's_order": {"agree": 12, "disagree": 0, "too_close_to_tell": 3}, "mean_difference": -0.0417, "mean_absolute_difference_as_percent_of_the_mean_size": 4.5, "mean_absolute_difference_in_changes_between_members_as_percent_of_their_mean_size": 7.1}}}, {"quantity": "the saddle's energy from the gas, in eV", "methods_and_checks": ["Plane-wave PAW DFT on slabs in the DFT code, with no zero-point terms. A learned potential proposed the structures, r²SCAN+rVV10 converged them, and any other method is a single point on those. This sort of step missed our check against measurements. Against 3 measured activation energies of hydrides' and HCl's sticking on Si(001) and Ge(001), with zero-point terms added and the lowest of our mechanisms for each, r²SCAN+rVV10 was off by 0.33 eV on average (98% of their mean size), and too low in each. On the same structures the error was 0.26 eV (77%) in HSE06-D3(BJ), 0.21 eV (62%) in rev-vdW-DF2, 0.19 eV (57%) in RPBE. An apparent activation energy of sticking is only a rough measure of the saddle's energy from the gas. RPBE has no dispersion term, so can put a state that dispersion binds, as it does a large adsorbed molecule, far too high. The methods' agreement is therefore also counted without it."], "members": [{"member": "AlN, at two bonded surface atoms (bare Al and bare N)", "note": "In its lowest product a fragment is also bonded to a further atom of the surface, and other members may have missed such a form.", "r²SCAN+rVV10": -1.18, "HSE06-D3(BJ)": -1.18, "rev-vdW-DF2": -1.06, "RPBE": -0.65, "ωB97M-V": -1.03}, {"member": "Al₀.₂₅Ga₀.₇₅N, at two bonded surface atoms (bare Ga and bare N)", "note": "Its own record lists a doubt. In its lowest product a fragment is also bonded to a further atom of the surface, and other members may have missed such a form.", "r²SCAN+rVV10": -0.83, "HSE06-D3(BJ)": -0.82, "rev-vdW-DF2": -0.7, "RPBE": -0.26, "ωB97M-V": -0.71}, {"member": "Al₀.₅Ga₀.₅N, at two bonded surface atoms (bare Ga and bare N)", "note": "Its own record lists a doubt. In its lowest product a fragment is also bonded to a further atom of the surface, and other members may have missed such a form.", "r²SCAN+rVV10": -0.82, "HSE06-D3(BJ)": -0.81, "rev-vdW-DF2": -0.69, "RPBE": -0.26, "ωB97M-V": -0.69}, {"member": "GaN, at two bonded surface atoms (bare Ga and bare N)", "note": "Its own record lists a doubt. In its lowest product a fragment is also bonded to a further atom of the surface, and other members may have missed such a form.", "r²SCAN+rVV10": -0.81, "HSE06-D3(BJ)": -0.8, "rev-vdW-DF2": -0.68, "RPBE": -0.24, "ωB97M-V": -0.69}, {"member": "InN, at two bonded surface atoms (bare In and bare N)", "r²SCAN+rVV10": -0.7, "HSE06-D3(BJ)": -0.71, "rev-vdW-DF2": -0.57, "RPBE": -0.16}, {"member": "In₀.₂₅Ga₀.₇₅N, at two bonded surface atoms (bare Ga and bare N)", "r²SCAN+rVV10": -0.77, "HSE06-D3(BJ)": -0.76, "rev-vdW-DF2": -0.64, "RPBE": -0.21, "ωB97M-V": -0.64}], "agreement": {"margin": 0.03, "all methods but RPBE": {"on_each_member's_sign": {"agree": 6, "disagree": 0}, "on_each_pair's_order": {"agree": 12, "disagree": 0, "too_close_to_tell": 3}}, "all methods": {"on_each_member's_sign": {"agree": 6, "disagree": 0}, "on_each_pair's_order": {"agree": 11, "disagree": 0, "too_close_to_tell": 4}}, "HSE06-D3(BJ) against r²SCAN+rVV10": {"on_each_member's_sign": {"agree": 6, "disagree": 0}, "on_each_pair's_order": {"agree": 12, "disagree": 0, "too_close_to_tell": 3}, "mean_difference": 0.005, "mean_absolute_difference_as_percent_of_the_mean_size": 1.0, "mean_absolute_difference_in_changes_between_members_as_percent_of_their_mean_size": 5.0}, "rev-vdW-DF2 against r²SCAN+rVV10": {"on_each_member's_sign": {"agree": 6, "disagree": 0}, "on_each_pair's_order": {"agree": 12, "disagree": 0, "too_close_to_tell": 3}, "mean_difference": 0.128, "mean_absolute_difference_as_percent_of_the_mean_size": 15.1, "mean_absolute_difference_in_changes_between_members_as_percent_of_their_mean_size": 1.9}, "ωB97M-V against r²SCAN+rVV10": {"on_each_member's_sign": {"agree": 5, "disagree": 0}, "on_each_pair's_order": {"agree": 7, "disagree": 0, "too_close_to_tell": 3}, "mean_difference": 0.13, "mean_absolute_difference_as_percent_of_the_mean_size": 14.7, "mean_absolute_difference_in_changes_between_members_as_percent_of_their_mean_size": 8.3}, "RPBE against r²SCAN+rVV10": {"on_each_member's_sign": {"agree": 6, "disagree": 0}, "on_each_pair's_order": {"agree": 11, "disagree": 0, "too_close_to_tell": 4}, "mean_difference": 0.555, "mean_absolute_difference_as_percent_of_the_mean_size": 65.2, "mean_absolute_difference_in_changes_between_members_as_percent_of_their_mean_size": 11.2}}}, {"quantity": "the adsorption energy, in eV", "methods_and_checks": ["Plane-wave PAW DFT on slabs in the DFT code, with no zero-point terms. A learned potential proposed the structures, r²SCAN+rVV10 converged them, and any other method is a single point on those. This sort of step missed our check against measurements. Against 3 measured activation energies of hydrides' and HCl's sticking on Si(001) and Ge(001), with zero-point terms added and the lowest of our mechanisms for each, r²SCAN+rVV10 was off by 0.33 eV on average (98% of their mean size), and too low in each. On the same structures the error was 0.26 eV (77%) in HSE06-D3(BJ), 0.21 eV (62%) in rev-vdW-DF2, 0.19 eV (57%) in RPBE. An apparent activation energy of sticking is only a rough measure of the saddle's energy from the gas. RPBE has no dispersion term, so can put a state that dispersion binds, as it does a large adsorbed molecule, far too high. The methods' agreement is therefore also counted without it."], "members": [{"member": "AlN, at two bonded surface atoms (bare Al and bare N)", "note": "In its lowest product a fragment is also bonded to a further atom of the surface, and other members may have missed such a form.", "r²SCAN+rVV10": -1.95, "HSE06-D3(BJ)": -1.96, "rev-vdW-DF2": -1.82, "RPBE": -1.37, "ωB97M-V": -1.89}, {"member": "Al₀.₂₅Ga₀.₇₅N, at two bonded surface atoms (bare Ga and bare N)", "note": "Its own record lists a doubt. In its lowest product a fragment is also bonded to a further atom of the surface, and other members may have missed such a form.", "r²SCAN+rVV10": -2.02, "HSE06-D3(BJ)": -1.99, "rev-vdW-DF2": -1.87, "RPBE": -1.41, "ωB97M-V": -1.94}, {"member": "Al₀.₅Ga₀.₅N, at two bonded surface atoms (bare Ga and bare N)", "note": "Its own record lists a doubt. In its lowest product a fragment is also bonded to a further atom of the surface, and other members may have missed such a form.", "r²SCAN+rVV10": -1.98, "HSE06-D3(BJ)": -1.98, "rev-vdW-DF2": -1.84, "RPBE": -1.38, "ωB97M-V": -1.92}, {"member": "GaN, at two bonded surface atoms (bare Ga and bare N)", "note": "Its own record lists a doubt. In its lowest product a fragment is also bonded to a further atom of the surface, and other members may have missed such a form.", "r²SCAN+rVV10": -1.67, "HSE06-D3(BJ)": -1.64, "rev-vdW-DF2": -1.51, "RPBE": -1.04, "ωB97M-V": -1.62}, {"member": "InN, at two bonded surface atoms (bare In and bare N)", "r²SCAN+rVV10": -1.47, "HSE06-D3(BJ)": -1.46, "rev-vdW-DF2": -1.33, "RPBE": -0.9}, {"member": "In₀.₂₅Ga₀.₇₅N, at two bonded surface atoms (bare Ga and bare N)", "r²SCAN+rVV10": -1.62, "HSE06-D3(BJ)": -1.59, "rev-vdW-DF2": -1.47, "RPBE": -1.0, "ωB97M-V": -1.58}], "agreement": {"margin": 0.03, "all methods but RPBE": {"on_each_member's_sign": {"agree": 6, "disagree": 0}, "on_each_pair's_order": {"agree": 12, "disagree": 0, "too_close_to_tell": 3}}, "all methods": {"on_each_member's_sign": {"agree": 6, "disagree": 0}, "on_each_pair's_order": {"agree": 12, "disagree": 0, "too_close_to_tell": 3}}, "HSE06-D3(BJ) against r²SCAN+rVV10": {"on_each_member's_sign": {"agree": 6, "disagree": 0}, "on_each_pair's_order": {"agree": 12, "disagree": 0, "too_close_to_tell": 3}, "mean_difference": 0.015, "mean_absolute_difference_as_percent_of_the_mean_size": 1.0, "mean_absolute_difference_in_changes_between_members_as_percent_of_their_mean_size": 7.5}, "rev-vdW-DF2 against r²SCAN+rVV10": {"on_each_member's_sign": {"agree": 6, "disagree": 0}, "on_each_pair's_order": {"agree": 13, "disagree": 0, "too_close_to_tell": 2}, "mean_difference": 0.145, "mean_absolute_difference_as_percent_of_the_mean_size": 8.1, "mean_absolute_difference_in_changes_between_members_as_percent_of_their_mean_size": 4.6}, "ωB97M-V against r²SCAN+rVV10": {"on_each_member's_sign": {"agree": 5, "disagree": 0}, "on_each_pair's_order": {"agree": 8, "disagree": 0, "too_close_to_tell": 2}, "mean_difference": 0.058, "mean_absolute_difference_as_percent_of_the_mean_size": 3.1, "mean_absolute_difference_in_changes_between_members_as_percent_of_their_mean_size": 8.1}, "RPBE against r²SCAN+rVV10": {"on_each_member's_sign": {"agree": 6, "disagree": 0}, "on_each_pair's_order": {"agree": 13, "disagree": 0, "too_close_to_tell": 2}, "mean_difference": 0.602, "mean_absolute_difference_as_percent_of_the_mean_size": 33.7, "mean_absolute_difference_in_changes_between_members_as_percent_of_their_mean_size": 10.5}}}, {"quantity": "the reaction energy, in eV", "methods_and_checks": ["Plane-wave PAW DFT on slabs in the DFT code, with no zero-point terms. A learned potential proposed the structures, r²SCAN+rVV10 converged them, and any other method is a single point on those. This sort of step missed our check against measurements. Against 3 measured activation energies of hydrides' and HCl's sticking on Si(001) and Ge(001), with zero-point terms added and the lowest of our mechanisms for each, r²SCAN+rVV10 was off by 0.33 eV on average (98% of their mean size), and too low in each. On the same structures the error was 0.26 eV (77%) in HSE06-D3(BJ), 0.21 eV (62%) in rev-vdW-DF2, 0.19 eV (57%) in RPBE. An apparent activation energy of sticking is only a rough measure of the saddle's energy from the gas. RPBE has no dispersion term, so can put a state that dispersion binds, as it does a large adsorbed molecule, far too high. The methods' agreement is therefore also counted without it."], "members": [{"member": "AlN, at two bonded surface atoms (bare Al and bare N)", "note": "In its lowest product a fragment is also bonded to a further atom of the surface, and other members may have missed such a form.", "r²SCAN+rVV10": -2.75, "HSE06-D3(BJ)": -2.74, "rev-vdW-DF2": -2.59, "RPBE": -2.16, "ωB97M-V": -2.74}, {"member": "Al₀.₂₅Ga₀.₇₅N, at two bonded surface atoms (bare Ga and bare N)", "note": "Its own record lists a doubt. In its lowest product a fragment is also bonded to a further atom of the surface, and other members may have missed such a form.", "r²SCAN+rVV10": -2.32, "HSE06-D3(BJ)": -2.29, "rev-vdW-DF2": -2.15, "RPBE": -1.69, "ωB97M-V": -2.33}, {"member": "Al₀.₅Ga₀.₅N, at two bonded surface atoms (bare Ga and bare N)", "note": "Its own record lists a doubt. In its lowest product a fragment is also bonded to a further atom of the surface, and other members may have missed such a form.", "r²SCAN+rVV10": -2.26, "HSE06-D3(BJ)": -2.25, "rev-vdW-DF2": -2.09, "RPBE": -1.65, "ωB97M-V": -2.29}, {"member": "GaN, at two bonded surface atoms (bare Ga and bare N)", "note": "Its own record lists a doubt. In its lowest product a fragment is also bonded to a further atom of the surface, and other members may have missed such a form.", "r²SCAN+rVV10": -2.19, "HSE06-D3(BJ)": -2.16, "rev-vdW-DF2": -2.03, "RPBE": -1.57, "ωB97M-V": -2.2}, {"member": "InN, at two bonded surface atoms (bare In and bare N)", "r²SCAN+rVV10": -2.31, "HSE06-D3(BJ)": -2.25, "rev-vdW-DF2": -2.08, "RPBE": -1.67}, {"member": "In₀.₂₅Ga₀.₇₅N, at two bonded surface atoms (bare Ga and bare N)", "r²SCAN+rVV10": -2.01, "HSE06-D3(BJ)": -2.04, "rev-vdW-DF2": -1.81, "RPBE": -1.43, "ωB97M-V": -2.06}], "agreement": {"margin": 0.03, "all methods but RPBE": {"on_each_member's_sign": {"agree": 6, "disagree": 0}, "on_each_pair's_order": {"agree": 13, "disagree": 0, "too_close_to_tell": 2}}, "all methods": {"on_each_member's_sign": {"agree": 6, "disagree": 0}, "on_each_pair's_order": {"agree": 13, "disagree": 0, "too_close_to_tell": 2}}, "HSE06-D3(BJ) against r²SCAN+rVV10": {"on_each_member's_sign": {"agree": 6, "disagree": 0}, "on_each_pair's_order": {"agree": 13, "disagree": 0, "too_close_to_tell": 2}, "mean_difference": 0.0183, "mean_absolute_difference_as_percent_of_the_mean_size": 1.2, "mean_absolute_difference_in_changes_between_members_as_percent_of_their_mean_size": 12.8}, "rev-vdW-DF2 against r²SCAN+rVV10": {"on_each_member's_sign": {"agree": 6, "disagree": 0}, "on_each_pair's_order": {"agree": 13, "disagree": 0, "too_close_to_tell": 2}, "mean_difference": 0.182, "mean_absolute_difference_as_percent_of_the_mean_size": 7.9, "mean_absolute_difference_in_changes_between_members_as_percent_of_their_mean_size": 11.4}, "ωB97M-V against r²SCAN+rVV10": {"on_each_member's_sign": {"agree": 5, "disagree": 0}, "on_each_pair's_order": {"agree": 10, "disagree": 0}, "mean_difference": -0.018, "mean_absolute_difference_as_percent_of_the_mean_size": 1.0, "mean_absolute_difference_in_changes_between_members_as_percent_of_their_mean_size": 8.7}, "RPBE against r²SCAN+rVV10": {"on_each_member's_sign": {"agree": 6, "disagree": 0}, "on_each_pair's_order": {"agree": 13, "disagree": 0, "too_close_to_tell": 2}, "mean_difference": 0.612, "mean_absolute_difference_as_percent_of_the_mean_size": 26.5, "mean_absolute_difference_in_changes_between_members_as_percent_of_their_mean_size": 10.4}}}]}